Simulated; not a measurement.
{"formula": "IrSiS", "space_group": "P2_1", "property": "refractive index and optical absorption", "method": {"name": "r²SCAN by independent particles, moved to HSE06's gap, without excitons, local fields, phonons or spin–orbit coupling", "program": "dft", "known_error": "In our tests on 54 crystals with direct gaps over 1.2 eV, it missed the refractive index measured below the gap by 3% on average, while Abbe numbers were about a quarter too high, and absorption near the edge was often only half the measured."}, "notes": ["If p, d or f levels of Ir form a band edge, spin–orbit coupling mixes them, which can brighten a weak or forbidden transition, though not one that parity forbids.", "The onsets share the error of HSE06's gap. In our tests on nine compounds of Pd, Pt or Ir without moments, none an oxide, fluoride or chloride, HSE06 missed the measured gap by 0.3 eV on average, either way.", "Coordinates of k are in the reciprocal axes of the conventional cell."], "caution": "Some of these results are doubtful; see the notes after them.", "values": {"refractive_index_at_long_wavelengths": 3.59, "electronic_permittivity": 12.9, "refractive_index_at_589_nm": 4.52, "refractive_index_at_589_nm_by_polarisation": {"along b": 4.31, "at 42° from a": 4.38, "at 19° from c": 4.86}, "birefringence_at_long_wavelengths": 0.066, "birefringence_at_589_nm": 0.55, "abbe_number": null, "onset_of_direct_absorption_at_1_per_μm_eV": 1.9, "onset_above_band_gap_eV": 0.27, "onset_of_direct_absorption_at_10_per_μm_eV": 2.13, "direct_absorption_at_589_nm_per_μm": 7.8, "efficiency_of_an_ideal_solar_cell_0.5_μm_thick_by_direct_absorption_percent": 20.5}, "structure": {"cell": {"a": 5.876, "b": 5.864, "c": 5.974, "beta": 112.9}, "sites": [["Ir", "2a", 0.2221, 0, 0.4557], ["Ir", "2a", 0.2284, 0.5012, 0.956], ["Si", "2a", 0.162, 0.8666, 0.0631], ["Si", "2a", 0.3447, 0.3718, 0.3783], ["S", "2a", 0.1656, 0.6138, 0.5585], ["S", "2a", 0.3459, 0.1054, 0.877]], "relaxed_in": "r²SCAN", "starting_structure": "a calculated one from the Alexandria database"}, "ground_state": {"method": "r²SCAN", "program": "dft", "energy_above_hull_meV_per_atom": 41, "magnetic_order": "none"}, "notes_on_the_results": {"notes": ["Every transition is moved up by 0.55 eV, which makes the least direct gap 1.88 eV, as in HSE06. The band gap in HSE06 is 1.63 eV, and without phonons nothing is absorbed between the two.", "The transition across r²SCAN's least direct gap, at a point near k = (0.2, 0.42, −0.5), is weak: its Kane energy 2|p|²/m is 0.21 eV, as a mean over polarisations. The first transition at that point whose mean Kane energy is 1 eV or more lies 1.17 eV higher.", "The polarisations' onsets lie close together: their spread, from where one reaches 1 per μm to where all do, is 0.07 eV.", "Up to 9 eV, the mean ε₂, smoothed by 0.1 eV, has a peak of 19 at 4.8 eV.", "Light of 589 nm lies above the direct gap, so the index there is the real part of a complex one, which we haven't tested and which can change fast with the wavelength. The mean index doesn't rise from 656 nm to 486, where it is 4.21 and 4.03, so it has no Abbe number.", "Sunlight (AM1.5G) offers 24.7 mA/cm² above the band gap of 1.63 eV, of which a film 500 nm thick on a mirror, with no reflection at its front, absorbs 16.9 by direct transitions. With only the radiative loss of a perfect absorber with that gap, a film's efficiency would be 20.5%.", "Spin–orbit coupling, which is left out, narrows the least direct gap by 0.15 eV, and may move the onsets by as much.", "The remaining notes are on the crystal's structure and ground state.", "The crystal lies 41 meV per atom above another structure of this formula, one built by analogy with a form of IrSiTe, in space group P2_1/c.", "At its size, the gap in r²SCAN is typically 20 to 40% too narrow, by our tests, and can be under half the real one."]}, "run_times": {"this_property": ["HSE06 single point with band energies (12 atoms, 80 k-points, bands at 9 k-points): 32 s on 16 vCPUs (AMD EPYC).", "r²SCAN single point with independent-particle optics (12 atoms, 96 k-points, 114 bands, k·p interpolation between the k-points): 84 s on 4 vCPUs (AMD EPYC).", "r²SCAN single point with independent-particle optics (12 atoms, 96 k-points, 1 k-point for the optics, 37 empty bands): 26 s on 4 vCPUs (AMD EPYC).", "Together these used 16 vCPU-minutes."]}}